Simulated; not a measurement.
{"formula": "Sn(SCN)2", "space_group": "P-1", "property": "spin–orbit splittings at the band edges", "method": {"name": "r²SCAN with spin–orbit coupling", "program": "dft", "known_error": "In our tests on 11 semiconductors with no atom heavier than tellurium, r²SCAN's split-off energies were typically 5% under the measured ones (in Carrier and Wei, arXiv:cond-mat/0403409), while its gaps are usually too narrow, and its spin splittings have had only one test against measurement (Sakano et al., arXiv:1205.3005)."}, "notes": ["The bands, and so the gap, were made self-consistent with spin–orbit coupling, with no atom moved.", "The crystal has an inversion, which with time reversal keeps every level twofold, so no band's spins are split.", "Coordinates of k are in the reciprocal axes of the conventional cell.", "The remaining notes are on the crystal's structure and ground state.", "The gap in r²SCAN+rVV10 is typically 20 to 30% too narrow, by our tests."], "structure": {"cell": {"a": 4.824, "b": 5.678, "c": 10.234, "alpha": 100.25, "beta": 96.84, "gamma": 93.66}, "sites": [["Sn", "2i", 0.1782, 0.1993, 0.2446], ["C", "2i", 0.1845, 0.3991, 0.8719], ["C", "2i", 0.2027, 0.748, 0.4999], ["N", "2i", 0.0809, 0.7737, 0.5935], ["N", "2i", 0.1402, 0.5904, 0.8498], ["S", "2i", 0.2619, 0.1399, 0.9038], ["S", "2i", 0.3826, 0.7175, 0.3753]], "relaxed_in": "r²SCAN+rVV10", "starting_structure": "a measured one from the Crystallography Open Database"}, "values": {"r²SCAN_gap_without_the_coupling_eV": 2.64, "r²SCAN_gap_with_the_coupling_eV": 2.62, "valence_top_at": "near k = (0.44, 0.44, −0.4)", "conduction_bottom_at": "zone-boundary point k = (0, 0.5, 0)", "valence_spin_splitting_meV": 0, "valence_spin_splitting_coefficient_α_eV_Å": 0, "conduction_spin_splitting_meV": 0, "conduction_spin_splitting_coefficient_α_eV_Å": 0}, "measured": ["Measured: optical gap 3.37 eV (powder, diffuse reflectance)."], "ground_state": {"method": "r²SCAN+rVV10", "program": "dft", "energy_above_hull_meV_per_atom": 360, "magnetic_order": "none"}, "notes_on_the_results": {"notes": ["Without the coupling, neither edge is a threefold level that lies clear of the other bands, so no split-off energy is given."]}, "run_times": {"this_property": ["r²SCAN single point (14 atoms, 40 k-points): 7 s on 4 vCPUs (AMD EPYC).", "r²SCAN single point (14 atoms, 144 k-points): 12 s on 16 vCPUs (AMD EPYC).", "r²SCAN single point with band energies, 2 runs (14 atoms, 40 k-points): 7 s (bands at 36 k-points) and 11 s (bands at 140 k-points) on 16 vCPUs (AMD EPYC).", "r²SCAN single point with band energies (14 atoms, 40 k-points, bands at 30 k-points): 12 s on 4 vCPUs (AMD EPYC).", "r²SCAN+SOC single point with band energies (14 atoms, 40 k-points, with a search for the band edges over many further k-points): 12 s on 16 vCPUs (AMD EPYC).", "Together these used 12 vCPU-minutes."]}}